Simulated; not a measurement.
{"formula": "Bi2OSe2", "space_group": "P4/nmm", "property": "dielectric response", "method": {"name": "r²SCAN perturbation theory for the field, and r²SCAN+rVV10 finite displacements for the vibrations, at 0 K", "program": "dft", "known_error": "In our tests of r²SCAN on salts of Pb or Bi, without spin–orbit coupling, the electronic permittivity was typically 26% too low where it was over 10 (6 crystals)."}, "notes": ["The indices and the reflectance, at normal incidence, hold well below the gap and above the vibrations, and the polarisability is by Clausius and Mossotti's relation. A single permittivity is a mean over directions, and the single index and the reflectance follow from the mean electronic permittivity. The principal indices are listed lowest first, and the birefringence is their spread.", "Tensors have x along a and y in the plane of a and b, and a Born tensor is that of the atom at its site's listed position, with a row for each direction of the field. An element's sites are numbered in the structure's order.", "The listed frequencies are harmonic, at Γ and transverse, with each degenerate set given once. Stability away from Γ wasn't calculated.", "The remaining notes are on the crystal's structure and ground state.", "The ground state's two gaps alone don't show whether spin–orbit coupling has inverted the bands.", "Without spin–orbit coupling, the gap in r²SCAN+rVV10 of a compound of Pb, Bi or Po can be far wider than the real one, as it is in PbTe and Bi₂Te₃.", "With spin–orbit coupling a gap in r²SCAN+rVV10 is usually too narrow, unless the bands are inverted, so it needn't be nearer the real one than the gap without."], "caution": "Some of these results are doubtful; see the notes after them.", "structure": {"origin_choice": 2, "cell": {"a": 4.04, "c": 14.621}, "sites": [["Bi", "2c", 0.25, 0.25, 0.0835], ["Bi", "2c", 0.25, 0.25, 0.6365], ["O", "2a", 0.75, 0.25, 0], ["Se", "2c", 0.25, 0.25, 0.3999], ["Se", "2c", 0.25, 0.25, 0.8168]], "relaxed_in": "r²SCAN+rVV10", "starting_structure": "a calculated one from the Materials Project"}, "values": {"static_permittivity": null, "electronic_permittivity": 16.7, "ionic_permittivity": null, "refractive_index": 4.09, "principal_refractive_indices": [3.165, 4.475, 4.475], "birefringence": 1.31, "reflectance_below_the_gap": 0.368, "electronic_polarisability_Å3_per_formula_unit": 23.9, "static_permittivity_tensor": null, "electronic_permittivity_tensor": [[20.0, 0, 0], [0, 20.0, 0], [0, 0, 10.0]], "born_charges_e": [{"site": "Bi1", "mean": 5.75, "tensor": [[6.08, 0, 0], [0, 6.08, 0], [0, 0, 5.09]]}, {"site": "Bi2", "mean": 6.18, "tensor": [[7.2, 0, 0], [0, 7.2, 0], [0, 0, 4.14]]}, {"site": "O", "mean": -3.89, "tensor": [[-3.88, 0, 0], [0, -3.88, 0], [0, 0, -3.91]]}, {"site": "Se1", "mean": -5.45, "tensor": [[-7.4, 0, 0], [0, -7.4, 0], [0, 0, -1.54]]}, {"site": "Se2", "mean": -2.59, "tensor": [[-2.0, 0, 0], [0, -2.0, 0], [0, 0, -3.78]]}], "infrared_active_frequencies_cm-1": [16, 55, 57, 81, 99, 187, 223, 439], "permittivity_that_each_adds": null, "other_optical_frequencies_cm-1": [25, 50, 62, 75, 88, 90, 142, 225, 357, 379], "highest_polar_longitudinal_frequency_cm-1": 480}, "ground_state": {"method": "r²SCAN+rVV10", "program": "dft", "energy_above_hull_meV_per_atom": 32, "magnetic_order": "none"}, "notes_on_the_results": {"notes": ["The least direct gap is only 0.97 eV in r²SCAN, whose gaps are usually too narrow, and spin–orbit coupling is left out, so the electronic permittivity and the figures that follow from it may be far off.", "The static permittivity is too unsure to count as a result. A polar vibration, at 16 cm⁻¹, is too near zero to tell whether the crystal would distort, since for such a vibration a real frequency under 20 cm⁻¹ can't be told from an imaginary one. As calculated, the static permittivity would be 220 in the plane of a and b and 26.1 along c, with a mean of 156. The polar vibrations' mean frequency, weighted by what each adds and taken over inverse squares, is only roughly 21 cm⁻¹.", "The lowest optical vibration's kinetic energy is 83% Bi and 16% Se, and the highest one's 91% O.", "Spin–orbit coupling more than halves the gap in r²SCAN+rVV10, so these values, which leave it out, may be far off.", "The structure's symmetry forbids piezoelectricity."]}, "run_times": {"this_property": ["r²SCAN+rVV10 finite-difference Γ-point phonons with their ground state, 2 runs (10 atoms): 52 s (128 k-points) and 3.1 min (392 k-points) on 16 vCPUs (AMD EPYC).", "r²SCAN DFPT permittivity and Born charges with their ground state (10 atoms, 128 k-points, 1,024-point k-mesh for the density and further k-points of its own for the field's response): 67 s on 16 vCPUs (AMD EPYC).", "Together these used 81 vCPU-minutes."]}}